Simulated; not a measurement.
{"formula": "ZnVP2O7", "space_group": "P-1", "property": "band gap", "method": {"name": "HSE06, without phonons or spin–orbit coupling", "program": "dft", "known_error": "In our tests on seven magnetic oxides of Ti or V, HSE06's gap was 0.9 to 2.2 eV wider than the measured one."}, "notes": ["The least direct gap is taken within one spin.", "Excitations within a partly filled d shell can absorb light far below this gap.", "Coordinates of k are in the reciprocal axes of the conventional cell.", "The remaining notes are on the crystal's structure and ground state.", "r²SCAN+U can choose the wrong magnetic order, or give one to a crystal that really has none."], "caution": "The crystal's structure or ground state is in some doubt; see the notes after the results.", "values": {"band_gap_eV": 2.62, "gap_type": "indirect", "valence_top_at": "zone-boundary point k = (0, 0, 0.5)", "conduction_bottom_at": "Γ", "least_direct_gap_eV": 2.66, "least_direct_gap_at": "Γ", "sizes_of_the_largest_moments_within_atomic_spheres_μB": {"V": 2.21}}, "structure": {"cell": {"a": 6.417, "b": 6.512, "c": 6.605, "alpha": 80.8, "beta": 64.6, "gamma": 80.1}, "sites": [["Zn", "2i", 0.1953, 0.161, 0.3675], ["V", "2i", 0.3906, 0.331, 0.7297], ["P", "2i", 0.1404, 0.6183, 0.1922], ["P", "2i", 0.2743, 0.8415, 0.7401], ["O", "2i", 0.108, 0.3642, 0.6255], ["O", "2i", 0.1017, 0.758, 0.9832], ["O", "2i", 0.1077, 0.9416, 0.6325], ["O", "2i", 0.2269, 0.3934, 0.1209], ["O", "2i", 0.3039, 0.7219, 0.2366], ["O", "2i", 0.4285, 0.9899, 0.7511], ["O", "2i", 0.4289, 0.6513, 0.6285]], "relaxed_in": "r²SCAN+U (U = 1 eV on V)", "starting_structure": "a calculated one from the Materials Project"}, "ground_state": {"method": "r²SCAN+U", "program": "dft", "energy_above_hull_meV_per_atom": 48, "band_gap_eV": 1.59, "magnetic_order": "ferromagnetic", "kind_of_order_is_decided_in_this_method": false}, "notes_on_the_results": {"notes": ["Both edges belong to the majority spin.", "The remaining notes are on the crystal's structure and ground state.", "Another structure of this formula, one from the Materials Project in space group P2_1/c, lies 34 meV per atom below the crystal.", "The magnetic order is undecided, since the lowest states are too close to rank with confidence.", "The gap depends on the order: in r²SCAN+U and on the same k-points, another state, with opposed spins and no net moment, has a gap that is 0.06 eV wider."]}, "run_times": {"this_property": ["HSE06 single point with band energies (22 atoms, 36 k-points, bands at 7 k-points, spin-polarised): 52 s on 16 vCPUs (AMD EPYC)."]}}